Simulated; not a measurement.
{"formula": "BaPO3F", "space_group": "P2_1/c", "property": "surface energy and band edges", "of": {"face": "(1 0 0)", "termination": "Ba, with O at 0.37 Å beneath it as cut"}, "method": {"name": "r²SCAN on a slab, with HSE06 for the band edges that are marked so", "program": "dft", "known_error": "In our tests on ten faces, ionisation energies were on average 0.4 eV off in HSE06 and 0.8 in r²SCAN, and up to 1.1 and 1.7 too low (MgO), and seven faces' affinities 0.3 and 0.4 eV off on average, and up to 0.9 and 1.2; the surface energy is untested."}, "notes": ["The band edges are the crystal's own, and leave out the face's states in the gap.", "The cut breaks 10.0 Ba–O (2.81 to 2.86 Å) and 5.0 Ba–F (2.89 Å) bonds per nm², besides 5.0 Ba–F (3.32 Å) contacts, for the two new faces together.", "The slab is bare and stoichiometric. A learned potential (PET-OMat) chose its cut and starting positions, from which r²SCAN relaxed it, with its middle held. A reconstruction may have been missed.", "The remaining notes are on the crystal's structure and ground state.", "The gap in r²SCAN is typically 20 to 30% too narrow, by our tests."], "caution": "Some of these results are doubtful; see the notes after them.", "structure": {"cell": {"a": 9.307, "b": 8.716, "c": 9.178, "beta": 104.63}, "sites": [["Ba", "4e", 0.0263, 0.1768, 0.1905], ["Ba", "4e", 0.4307, 0.6778, 0.7897], ["P", "4e", 0.2221, 0.5715, 0.0321], ["P", "4e", 0.2774, 0.0578, 0.9805], ["O", "4e", 0.114, 0.0932, 0.9164], ["O", "4e", 0.1446, 0.6873, 0.1074], ["O", "4e", 0.164, 0.5666, 0.8624], ["O", "4e", 0.3237, 0.5993, 0.4424], ["O", "4e", 0.3338, 0.1023, 0.1442], ["O", "4e", 0.3895, 0.5723, 0.0853], ["F", "4e", 0.1763, 0.0934, 0.5859], ["F", "4e", 0.3582, 0.1786, 0.8933]], "relaxed_in": "r²SCAN", "starting_structure": "a calculated one from the Materials Project", "slab": {"atoms": 144, "thickness_A": 27.0, "surface_cell": {"a": 8.72, "b": 9.18, "gamma": 90.0}}}, "values": {"surface_energy_J_per_m2": 0.44, "ionisation_energy_eV": 5.89, "electron_affinity_eV": -0.35, "ionisation_energy_hse06_eV": 6.72, "electron_affinity_hse06_eV": -0.6, "filled_surface_states_above_valence_top_eV": 0.13, "tensile_surface_stress_averaged_over_directions_N_per_m": -0.4, "outer_atoms_move_out_from_slab_middle_A": {"Ba": -0.3}}, "ground_state": {"method": "r²SCAN", "program": "dft", "energy_above_hull_meV_per_atom": 0, "magnetic_order": "none"}, "notes_on_the_results": {"notes": ["The slab's lowest empty level lies 0.7 eV below the crystal's conduction band. It isn't counted as a state of the face, since it is bound by under 0.7 eV, if at all, and so probably spreads into the vacuum.", "The gap is wider than any in our tests, so the band edges may be off by more than in those."]}, "run_times": {"this_property": ["The learned potential PET-OMat, first guess at the structure, which DFT may not use (48 atoms): 23 s on 4 vCPUs (AMD EPYC).", "The learned potential PET-OMat, screening and relaxations of candidate slabs, 5 runs: from 3.7 min (at most 128 atoms, 1 face) to 18 min (at most 128 atoms, 8 faces) on 16 vCPUs (AMD EPYC), summing to 49 min.", "r²SCAN relaxation in a fixed cell, 6 runs (4 k-points, cell with vacuum): from 47 s (96 atoms, 6 steps) to 2.3 min (144 atoms, 8 steps) on 16 vCPUs (Intel Xeon), summing to 9.5 min.", "r²SCAN single point, 12 runs: from 10 s (48 atoms, 24 k-points) to 80 s (144 atoms, 6 k-points, cell with vacuum) on 16 vCPUs, summing to 8.8 min.", "r²SCAN single point with band energies, 4 runs: from 5 s (48 atoms, 12 k-points, bands at 1 k-point) to 5.3 min (144 atoms, 6 k-points, bands at 17 k-points, cell with vacuum) on 16 vCPUs, summing to 15 min.", "r²SCAN single point with band energies (48 atoms, 8 k-points, bands at 1 k-point): 20 s on 4 vCPUs (Intel Xeon).", "HSE06 single point with band energies (48 atoms, 8 k-points, bands at 1 k-point): 26 s on 32 vCPUs (Intel Xeon).", "HSE06 single point, 3 runs (96 atoms, cell with vacuum): from 2.0 min (2 k-points) to 4.4 min (4 k-points) on 16 vCPUs (Intel Xeon), summing to 9.9 min.", "Together these used 25 vCPU-hours.", "These runs were for 3 cuts of its faces together."]}}